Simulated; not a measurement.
{"formula": "LiNbO3", "space_group": "R-3c", "property": "dielectric response", "method": {"name": "r²SCAN perturbation theory, at 0 K", "program": "dft"}, "notes": ["The indices and the reflectance, at normal incidence, hold well below the gap and above the vibrations, and the polarisability is by Clausius and Mossotti's relation. A single permittivity is a mean over directions, and the single index and the reflectance follow from the mean electronic permittivity. The principal indices are listed lowest first, and the birefringence is their spread.", "Tensors have x along a and y in the plane of a and b, and a Born tensor is that of the atom at its site's listed position, with a row for each direction of the field.", "The listed frequencies are harmonic, at Γ and transverse, with each degenerate set given once, and a negative one is imaginary. Stability away from Γ wasn't calculated.", "The remaining notes are on the crystal's structure and ground state.", "The gap in r²SCAN is typically 20 to 30% too narrow, by our tests."], "structure": {"cell": {"a": 5.185, "c": 13.689}, "sites": [["Li", "6a", 0, 0, 0.25], ["Nb", "6b", 0, 0, 0], ["O", "18e", 0.3785, 0, 0.25]], "relaxed_in": "r²SCAN", "starting_structure": "a calculated one from the Materials Project"}, "values": {"static_permittivity": null, "electronic_permittivity": 5.73, "ionic_permittivity": null, "refractive_index": 2.39, "principal_refractive_indices": [2.354, 2.354, 2.473], "birefringence": 0.119, "reflectance_below_the_gap": 0.169, "electronic_polarisability_Å3_per_formula_unit": 7.76, "static_permittivity_tensor": null, "electronic_permittivity_tensor": [[5.54, 0, 0], [0, 5.54, 0], [0, 0, 6.11]], "born_charges_e": [{"site": "Li", "mean": 1.12, "tensor": [[1.14, 0, 0], [0, 1.14, 0], [0, 0, 1.1]]}, {"site": "Nb", "mean": 8.49, "tensor": [[8.21, -1.96, 0], [1.96, 8.21, 0], [0, 0, 9.05]]}, {"site": "O", "mean": -3.2, "tensor": [[-1.78, 0, 0], [0, -4.45, -2.3], [0, -2.4, -3.38]]}], "infrared_active_frequencies_cm-1": [-217, -121, 46, 194, 383, 439, 470, 518], "permittivity_that_each_adds": null, "other_optical_frequencies_cm-1": [-100, 184, 288, 389, 424, 425, 426, 487, 560, 883], "highest_polar_longitudinal_frequency_cm-1": 839}, "measured": ["Measured on LiNbO3 (R3c): electronic permittivity 4.5 (single crystal, at 1060 nm, square of refractive index at 1.06 um).", "Measured on LiNbO3 (R-3): highest zone-centre phonon 738 cm⁻¹ (powder, Raman scattering).", "Measured on LiNbO3 (trigonal, R3c): refractive index 2.286 (at 633 nm).", "Measured on LiNbO3 (R3c): refractive index 2.2 (at 1060 nm, 298 K).", "Measured on LiNbO3 (R3c): refractive index 2.31 (average index).", "Measured on LiNbO3 (R3c): size of the birefringence 0.09 (single crystal, at 589 nm).", "Measured on LiNbO3 (R3c): size of the birefringence 0.0919 (single crystal, at 600 nm)."], "ground_state": {"method": "r²SCAN", "program": "dft", "energy_above_hull_meV_per_atom": 32, "magnetic_order": "none"}, "notes_on_the_results": {"notes": ["The static permittivity is too unsure to count as a result. A vibration at Γ is imaginary, at 217i cm⁻¹, so in r²SCAN the crystal would distort, unless zero-point motion or heat holds it. The ions' response holds only at a minimum. Moving the atoms along the vibration at 217i cm⁻¹ would lower the space group to R3c. From the electrons and the real vibrations alone, the static permittivity would be 13.7 in the plane of a and b and 217 along c, with a mean of 81.6.", "The lowest optical vibration's kinetic energy is 57% O, 26% Li and 16% Nb, and the highest one's 100% O.", "The structure's symmetry forbids piezoelectricity.", "The remaining notes are on the crystal's structure and ground state.", "The crystal lies 32 meV per atom above another structure of this formula, a measured one (COD 2101175) in space group R3c."], "on_the_method": {"known_error": "In our tests against measurements, in r²SCAN, electronic permittivities over 5, in transition metals' compounds, were typically 16% too high (12 crystals)."}}, "run_times": {"this_property": ["r²SCAN DFPT Γ-point phonons, permittivity and Born charges with their ground state (10 atoms, 108 k-points, 144-point k-mesh for the field's response in a reduced basis): 73 s on 16 vCPUs (Intel Xeon)."]}}